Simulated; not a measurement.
{"material": "amorphous Sc₀.₉Si₀.₁O₁.₅₅ on GaN", "family": "amorphous insulators on GaN and silicon carbide", "design": {"channel": "GaN", "host": "Sc", "guest": "Si", "share": 0.1, "nitrogen": 0}, "what": "one periodic stack of amorphous Sc₀.₉Si₀.₁O₁.₅₅ and GaN(0001), with two interfaces", "formula": "Ga120Sc40H18N120O77Si4", "method": "Quenched from the melt with the learned potential PET-MAD, and partly relaxed in r²SCAN with the channel's inner planes held. The barriers use this stack's line-up, HSE06 edges for the channel, and dielectric-dependent PBE0 edges for the vibrating glass. The channel is two mirrored halves, whose backs are capped with hydrogen and face each other across a gap.", "check_against_measurements": {"summary": "Barriers for holes were compared with 18 photoemission values from three groups, mostly of simple oxides on GaN. A change of insulator within one group's values was 0.63 eV off, against 1.03 eV for predicting no change, but among the metal oxides alone it was hardly better than predicting no change. Barriers for electrons failed the same check (1.6 eV off, no better than no change), and oxynitrides, the interface's own dipole and the other properties are unchecked.", "properties": {"barrier for holes": {"bar": "missed, with an error in a change of 0.63 eV, where 0.5 was allowed and predicting no change gives 1.03", "least_change_taken_as_resolved": "0.65 eV"}}, "failed": {"barrier for electrons": "an error in a change of 1.63 eV, against a bar of 0.50 and 1.60 for predicting no change"}}, "caveats": ["The hybrid's gaps of these glasses can miss those of real films by about 2 eV either way. Silica's is 9.9 eV against a measured 8.9 (Afanas'ev and Stesmans, 2000), and MgO's barriers on GaN are 2.3 eV for holes and 0.1 for electrons, against a measured 1.2 and 2.8 (Supardan and colleagues, 2019)."], "caution": "Some of these results are doubtful; see the notes after them.", "quench_ps": 13.8, "barriers_ev": {"electrons": 3.257, "holes": -0.245}, "r2scan_gap_at_one_k_point_ev": 1.125, "largest_force_left_ev_angstrom": 0.043, "structure_from_learned_potential": {"lattice_angstrom": [[9.567, 5.524, 0.0], [-9.567, 5.524, 0.0], [0.0, 0.0, 46.897]], "sites_fractional": [["Ga", 0.9994, 0.4942, 0.5975], ["Ga", 0.169, 0.8332, 0.594], ["Ga", 0.9985, 0.9988, 0.5958], ["Ga", 0.1681, 0.3312, 0.6025], ["Ga", 0.3234, 0.6629, 0.5995], ["Ga", 0.3323, 0.1618, 0.5969], ["Ga", 0.4983, 0.4956, 0.5981], ["Ga", 0.6639, 0.829, 0.5983], ["Ga", 0.4998, 0.9963, 0.5984], ["Ga", 0.6668, 0.3285, 0.5979], ["Ga", 0.8292, 0.6579, 0.5961], ["Ga", 0.8321, 0.1619, 0.5998], ["N", 0.1622, 0.6614, 0.5834], ["N", 0.3377, 0.9998, 0.5829], ["N", 0.1672, 0.1671, 0.5847], ["N", 0.3308, 0.4989, 0.5865], ["N", 0.4945, 0.8263, 0.5856], ["N", 0.5006, 0.33, 0.5844], ["N", 0.6644, 0.6632, 0.5843], ["N", 0.8293, 0.9958, 0.5843], ["N", 0.6665, 0.1625, 0.5849], ["N", 0.8327, 0.4928, 0.584], ["N", 0.9963, 0.8291, 0.5838], ["N", 0.0009, 0.3271, 0.586], ["Ga", 0.1665, 0.6653, 0.5422], ["Ga", 0.335, 0.001, 0.5419], ["Ga", 0.1671, 0.168, 0.543], ["Ga", 0.3324, 0.4995, 0.5439], ["Ga", 0.4989, 0.8322, 0.5434], ["Ga", 0.5005, 0.3331, 0.5428], ["Ga", 0.6661, 0.6664, 0.5427], ["Ga", 0.8323, 0.9997, 0.5428], ["Ga", 0.6669, 0.1661, 0.5431], ["Ga", 0.8334, 0.4986, 0.5424], ["Ga", 0.9992, 0.8329, 0.5421], ["Ga", 0.0005, 0.3317, 0.5438], ["N", 0.0, 0.5, 0.5293], ["N", 0.1667, 0.8333, 0.5293], ["N", 0.0, 0.0, 0.5293], ["N", 0.1667, 0.3333, 0.5293], ["N", 0.3333, 0.6667, 0.5293], ["N", 0.3333, 0.1667, 0.5293], ["N", 0.5, 0.5, 0.5293], ["N", 0.6667, 0.8333, 0.5293], ["N", 0.5, 0.0, 0.5293], ["N", 0.6667, 0.3333, 0.5293], ["N", 0.8333, 0.6667, 0.5293], ["N", 0.8333, 0.1667, 0.5293], ["Ga", 0.0, 0.5, 0.4875], ["Ga", 0.1667, 0.8333, 0.4875], ["Ga", 0.0, 0.0, 0.4875], ["Ga", 0.1667, 0.3333, 0.4875], ["Ga", 0.3333, 0.6667, 0.4875], ["Ga", 0.3333, 0.1667, 0.4875], ["Ga", 0.5, 0.5, 0.4875], ["Ga", 0.6667, 0.8333, 0.4875], ["Ga", 0.5, 0.0, 0.4875], ["Ga", 0.6667, 0.3333, 0.4875], ["Ga", 0.8333, 0.6667, 0.4875], ["Ga", 0.8333, 0.1667, 0.4875], ["N", 0.1667, 0.6667, 0.4739], ["N", 0.3333, 1.0, 0.4739], ["N", 0.1667, 0.1667, 0.4739], ["N", 0.3333, 0.5, 0.4739], ["N", 0.5, 0.8333, 0.4739], ["N", 0.5, 0.3333, 0.4739], ["N", 0.6667, 0.6667, 0.4739], ["N", 0.8333, 1.0, 0.4739], ["N", 0.6667, 0.1667, 0.4739], ["N", 0.8333, 0.5, 0.4739], ["N", 0.0, 0.8333, 0.4739], ["N", 1.0, 0.3333, 0.4739], ["Ga", 0.1667, 0.6667, 0.4321], ["Ga", 0.3333, 1.0, 0.4321], ["Ga", 0.1667, 0.1667, 0.4321], ["Ga", 0.3333, 0.5, 0.4321], ["Ga", 0.5, 0.8333, 0.4321], ["Ga", 0.5, 0.3333, 0.4321], ["Ga", 0.6667, 0.6667, 0.4321], ["Ga", 0.8333, 1.0, 0.4321], ["Ga", 0.6667, 0.1667, 0.4321], ["Ga", 0.8333, 0.5, 0.4321], ["Ga", 0.0, 0.8333, 0.4321], ["Ga", 1.0, 0.3333, 0.4321], ["N", 0.0, 0.5, 0.4185], ["N", 0.1667, 0.8333, 0.4185], ["N", 0.0, 0.0, 0.4185], ["N", 0.1667, 0.3333, 0.4185], ["N", 0.3333, 0.6667, 0.4185], ["N", 0.3333, 0.1667, 0.4185], ["N", 0.5, 0.5, 0.4185], ["N", 0.6667, 0.8333, 0.4185], ["N", 0.5, 0.0, 0.4185], ["N", 0.6667, 0.3333, 0.4185], ["N", 0.8333, 0.6667, 0.4185], ["N", 0.8333, 0.1667, 0.4185], ["Ga", 0.0, 0.5, 0.3768], ["Ga", 0.1667, 0.8333, 0.3768], ["Ga", 0.0, 0.0, 0.3768], ["Ga", 0.1667, 0.3333, 0.3768], ["Ga", 0.3333, 0.6667, 0.3768], ["Ga", 0.3333, 0.1667, 0.3768], ["Ga", 0.5, 0.5, 0.3768], ["Ga", 0.6667, 0.8333, 0.3768], ["Ga", 0.5, 0.0, 0.3768], ["Ga", 0.6667, 0.3333, 0.3768], ["Ga", 0.8333, 0.6667, 0.3768], ["Ga", 0.8333, 0.1667, 0.3768], ["N", 0.1667, 0.6667, 0.3631], ["N", 0.3333, 1.0, 0.3631], ["N", 0.1667, 0.1667, 0.3631], ["N", 0.3333, 0.5, 0.3631], ["N", 0.5, 0.8333, 0.3631], ["N", 0.5, 0.3333, 0.3631], ["N", 0.6667, 0.6667, 0.3631], ["N", 0.8333, 1.0, 0.3631], ["N", 0.6667, 0.1667, 0.3631], ["N", 0.8333, 0.5, 0.3631], ["N", 0.0, 0.8333, 0.3631], ["N", 1.0, 0.3333, 0.3631], ["H", 0.3333, 1.0, 0.3414], ["H", 0.1667, 0.1667, 0.3414], ["H", 0.3333, 0.5, 0.3414], ["H", 0.5, 0.8333, 0.3414], ["H", 0.6667, 0.6667, 0.3414], ["H", 0.6667, 0.1667, 0.3414], ["H", 0.8333, 0.5, 0.3414], ["H", 0.0, 0.8333, 0.3414], ["H", 1.0, 0.3333, 0.3414], ["Ga", 0.0002, 0.5038, 0.9974], ["Ga", 0.1691, 0.8341, 0.9992], ["Ga", 0.0067, 0.0019, 0.9988], ["Ga", 0.1701, 0.3347, 0.9992], ["Ga", 0.3309, 0.6625, 0.0003], ["Ga", 0.3387, 0.1735, 0.0029], ["Ga", 0.4977, 0.5004, 0.999], ["Ga", 0.6707, 0.8349, 0.9971], ["Ga", 0.498, 0.9988, 0.007], ["Ga", 0.6671, 0.3395, 0.999], ["Ga", 0.834, 0.6679, 0.0003], ["Ga", 0.8366, 0.1675, 0.0066], ["N", 0.1671, 0.6673, 0.0133], ["N", 0.3337, 0.001, 0.015], ["N", 0.167, 0.1683, 0.0139], ["N", 0.3341, 0.5002, 0.0146], ["N", 0.5021, 0.8327, 0.0123], ["N", 0.5051, 0.3402, 0.0148], ["N", 0.665, 0.6677, 0.0127], ["N", 0.8374, 0.0008, 0.0134], ["N", 0.6673, 0.1684, 0.0125], ["N", 0.8348, 0.501, 0.0136], ["N", 0.003, 0.8344, 0.0135], ["N", 0.0016, 0.337, 0.0126], ["Ga", 0.1663, 0.6668, 0.0549], ["Ga", 0.3311, 0.9995, 0.0567], ["Ga", 0.1658, 0.1669, 0.0554], ["Ga", 0.334, 0.4997, 0.0556], ["Ga", 0.5003, 0.8307, 0.0556], ["Ga", 0.5012, 0.3356, 0.0558], ["Ga", 0.6661, 0.6659, 0.0547], ["Ga", 0.834, 0.9978, 0.0557], ["Ga", 0.6669, 0.1688, 0.0566], ["Ga", 0.8342, 0.5007, 0.055], ["Ga", 0.0004, 0.8333, 0.0551], ["Ga", 0.0029, 0.3367, 0.0555], ["N", 0.0, 0.5, 0.069], ["N", 0.1667, 0.8333, 0.069], ["N", 0.0, 0.0, 0.069], ["N", 0.1667, 0.3333, 0.069], ["N", 0.3333, 0.6667, 0.069], ["N", 0.3333, 0.1667, 0.069], ["N", 0.5, 0.5, 0.069], ["N", 0.6667, 0.8333, 0.069], ["N", 0.5, 0.0, 0.069], ["N", 0.6667, 0.3333, 0.069], ["N", 0.8333, 0.6667, 0.069], ["N", 0.8333, 0.1667, 0.069], ["Ga", 0.0, 0.5, 0.1108], ["Ga", 0.1667, 0.8333, 0.1108], ["Ga", 0.0, 0.0, 0.1108], ["Ga", 0.1667, 0.3333, 0.1108], ["Ga", 0.3333, 0.6667, 0.1108], ["Ga", 0.3333, 0.1667, 0.1108], ["Ga", 0.5, 0.5, 0.1108], ["Ga", 0.6667, 0.8333, 0.1108], ["Ga", 0.5, 0.0, 0.1108], ["Ga", 0.6667, 0.3333, 0.1108], ["Ga", 0.8333, 0.6667, 0.1108], ["Ga", 0.8333, 0.1667, 0.1108], ["N", 0.1667, 0.6667, 0.1244], ["N", 0.3333, 1.0, 0.1244], ["N", 0.1667, 0.1667, 0.1244], ["N", 0.3333, 0.5, 0.1244], ["N", 0.5, 0.8333, 0.1244], ["N", 0.5, 0.3333, 0.1244], ["N", 0.6667, 0.6667, 0.1244], ["N", 0.8333, 1.0, 0.1244], ["N", 0.6667, 0.1667, 0.1244], ["N", 0.8333, 0.5, 0.1244], ["N", 0.0, 0.8333, 0.1244], ["N", 1.0, 0.3333, 0.1244], ["Ga", 0.1667, 0.6667, 0.1661], ["Ga", 0.3333, 1.0, 0.1661], ["Ga", 0.1667, 0.1667, 0.1661], ["Ga", 0.3333, 0.5, 0.1661], ["Ga", 0.5, 0.8333, 0.1661], ["Ga", 0.5, 0.3333, 0.1661], ["Ga", 0.6667, 0.6667, 0.1661], ["Ga", 0.8333, 1.0, 0.1661], ["Ga", 0.6667, 0.1667, 0.1661], ["Ga", 0.8333, 0.5, 0.1661], ["Ga", 0.0, 0.8333, 0.1661], ["Ga", 1.0, 0.3333, 0.1661], ["N", 0.0, 0.5, 0.1798], ["N", 0.1667, 0.8333, 0.1798], ["N", 0.0, 0.0, 0.1798], ["N", 0.1667, 0.3333, 0.1798], ["N", 0.3333, 0.6667, 0.1798], ["N", 0.3333, 0.1667, 0.1798], ["N", 0.5, 0.5, 0.1798], ["N", 0.6667, 0.8333, 0.1798], ["N", 0.5, 0.0, 0.1798], ["N", 0.6667, 0.3333, 0.1798], ["N", 0.8333, 0.6667, 0.1798], ["N", 0.8333, 0.1667, 0.1798], ["Ga", 0.0, 0.5, 0.2215], ["Ga", 0.1667, 0.8333, 0.2215], ["Ga", 0.0, 0.0, 0.2215], ["Ga", 0.1667, 0.3333, 0.2215], ["Ga", 0.3333, 0.6667, 0.2215], ["Ga", 0.3333, 0.1667, 0.2215], ["Ga", 0.5, 0.5, 0.2215], ["Ga", 0.6667, 0.8333, 0.2215], ["Ga", 0.5, 0.0, 0.2215], ["Ga", 0.6667, 0.3333, 0.2215], ["Ga", 0.8333, 0.6667, 0.2215], ["Ga", 0.8333, 0.1667, 0.2215], ["N", 0.1667, 0.6667, 0.2352], ["N", 0.3333, 1.0, 0.2352], ["N", 0.1667, 0.1667, 0.2352], ["N", 0.3333, 0.5, 0.2352], ["N", 0.5, 0.8333, 0.2352], ["N", 0.5, 0.3333, 0.2352], ["N", 0.6667, 0.6667, 0.2352], ["N", 0.8333, 1.0, 0.2352], ["N", 0.6667, 0.1667, 0.2352], ["N", 0.8333, 0.5, 0.2352], ["N", 0.0, 0.8333, 0.2352], ["N", 1.0, 0.3333, 0.2352], ["H", 0.3333, 1.0, 0.2569], ["H", 0.1667, 0.1667, 0.2569], ["H", 0.3333, 0.5, 0.2569], ["H", 0.5, 0.8333, 0.2569], ["H", 0.6667, 0.6667, 0.2569], ["H", 0.6667, 0.1667, 0.2569], ["H", 0.8333, 0.5, 0.2569], ["H", 0.0, 0.8333, 0.2569], ["H", 1.0, 0.3333, 0.2569], ["Sc", 0.9651, 0.778, 0.82], ["Sc", 0.6738, 0.5732, 0.8749], ["Sc", 0.8473, 0.8406, 0.9399], ["O", 0.5727, 0.4204, 0.8449], ["O", 0.0246, 0.993, 0.9596], ["Sc", 0.328, 0.9797, 0.6611], ["Sc", 0.7938, 0.1328, 0.7987], ["O", 0.3782, 0.0724, 0.797], ["Sc", 0.5218, 0.7237, 0.7753], ["O", 0.5214, 0.3477, 0.7908], ["O", 0.677, 0.5016, 0.6848], ["O", 0.7868, 0.8683, 0.7286], ["O", 0.2552, 0.3547, 0.8035], ["O", 0.3331, 0.5546, 0.7634], ["Sc", 0.631, 0.7767, 0.8351], ["O", 0.8327, 0.6759, 0.9609], ["O", 0.3359, 0.2863, 0.6841], ["O", 0.6567, 0.8197, 0.6382], ["O", 0.6691, 0.9862, 0.6853], ["O", 0.2575, 0.2041, 0.7519], ["O", 0.3162, 0.6325, 0.9614], ["Sc", 0.6635, 0.5565, 0.8032], ["O", 0.4948, 0.5972, 0.8131], ["O", 0.1043, 0.8007, 0.7879], ["O", 0.8134, 0.1376, 0.6389], ["O", 0.8563, 0.5899, 0.8001], ["O", 0.3348, 0.1549, 0.6364], ["O", 0.4959, 0.8265, 0.8543], ["O", 0.6438, 0.1875, 0.8046], ["Si", 0.1338, 0.6004, 0.6594], ["O", 0.7321, 0.7721, 0.793], ["Sc", 0.6636, 0.1497, 0.6638], ["Sc", 0.3625, 0.6581, 0.8794], ["O", 0.8291, 0.6411, 0.6356], ["Sc", 0.5001, 0.3185, 0.6593], ["O", 0.6902, 0.168, 0.7397], ["Sc", 0.6933, 0.5224, 0.7306], ["Sc", 0.3596, 0.1745, 0.7173], ["O", 0.4258, 0.0585, 0.8528], ["Sc", 0.8797, 0.9065, 0.7683], ["O", 0.056, 0.9874, 0.7428], ["Sc", 0.3826, 0.4382, 0.8423], ["O", 0.8853, 0.6966, 0.739], ["O", 0.584, 0.5683, 0.7582], ["O", 0.9381, 0.1777, 0.826], ["Sc", 0.1546, 0.5009, 0.7382], ["O", 0.3577, 0.8489, 0.687], ["Sc", 0.1761, 0.6874, 0.9352], ["O", 0.844, 0.8123, 0.6756], ["O", 0.0542, 0.8058, 0.8587], ["O", 0.3192, 0.5104, 0.9136], ["Sc", 0.343, 0.8424, 0.7294], ["O", 0.2852, 0.6677, 0.6401], ["O", 0.3586, 0.0223, 0.742], ["Sc", 0.8359, 0.9923, 0.6626], ["Sc", 0.9527, 0.8549, 0.7126], ["Sc", 0.7041, 0.988, 0.7291], ["O", 0.2275, 0.3799, 0.7202], ["Sc", 0.0653, 0.1854, 0.7313], ["O", 0.46, 0.4844, 0.959], ["Sc", 0.8308, 0.523, 0.9373], ["O", 0.4864, 0.1517, 0.6821], ["O", 0.7958, 0.3182, 0.6906], ["O", 0.2582, 0.5224, 0.8474], ["O", 0.7716, 0.7042, 0.8419], ["O", 0.9969, 0.6553, 0.91], ["Sc", 0.2027, 0.9968, 0.7743], ["Sc", 0.2146, 0.0292, 0.9413], ["Sc", 0.2978, 0.4549, 0.6803], ["O", 0.4999, 0.9868, 0.6383], ["O", 0.52, 0.8513, 0.7434], ["Sc", 0.0071, 0.8178, 0.6518], ["O", 0.9987, 0.9966, 0.6355], ["Sc", 0.4997, 0.3301, 0.9354], ["O", 0.6667, 0.355, 0.9604], ["O", 0.8456, 0.7645, 0.8991], ["O", 0.5278, 0.3172, 0.7348], ["Sc", 0.2383, 0.5482, 0.8032], ["O", 0.4838, 0.6401, 0.6806], ["O", 0.9946, 0.5212, 0.9588], ["O", 0.0015, 0.1067, 0.6907], ["O", 0.3624, 0.1806, 0.965], ["O", 0.0345, 0.6623, 0.6729], ["O", 0.2847, 0.7523, 0.9028], ["Si", 0.319, 0.4939, 0.947], ["O", 0.1653, 0.5285, 0.686], ["Sc", 0.5382, 0.1913, 0.7675], ["O", 0.6771, 0.3233, 0.6385], ["Sc", 0.1603, 0.1487, 0.6608], ["O", 0.1536, 0.9687, 0.6818], ["Sc", 0.4861, 0.8096, 0.6642], ["O", 0.1804, 0.8506, 0.6324], ["O", 0.5143, 0.4846, 0.6369], ["Sc", 0.6561, 0.6502, 0.6609], ["Si", 0.0015, 0.784, 0.8914], ["O", 0.267, 0.2091, 0.8504], ["O", 0.6424, 0.9361, 0.8074], ["O", 0.3616, 0.1677, 0.9111], ["O", 0.3685, 0.7561, 0.7988], ["Sc", 0.3873, 0.3971, 0.7664], ["Sc", 0.464, 0.9285, 0.8227], ["O", 0.1147, 0.936, 0.905], ["Sc", 0.8356, 0.487, 0.6633], ["O", 0.0398, 0.9872, 0.8027], ["Sc", 0.1089, 0.1758, 0.8213], ["O", 0.186, 0.3546, 0.9608], ["O", 0.0074, 0.4904, 0.6373], ["O", 0.823, 0.4417, 0.7414], ["O", 0.8738, 0.0839, 0.7626], ["O", 0.6645, 0.4596, 0.9105], ["O", 0.1603, 0.6847, 0.7365], ["O", 0.9661, 0.311, 0.7295], ["O", 0.0714, 0.4947, 0.7786], ["O", 0.5223, 0.61, 0.871], ["Sc", 0.99, 0.62, 0.7666], ["O", 0.7055, 0.8591, 0.9594], ["Sc", 0.505, 0.2277, 0.8269], ["Sc", 0.2796, 0.0649, 0.8746], ["Si", 0.8198, 0.3103, 0.7255], ["O", 0.2056, 0.856, 0.9604], ["O", 0.187, 0.3273, 0.6418]]}, "structure_after_r2scan": {"lattice_angstrom": [[9.567, 5.524, 0.0], [-9.567, 5.524, 0.0], [0.0, 0.0, 46.897]], "sites_fractional": [["Ga", 0.9999, 0.4963, 0.5974], ["Ga", 0.1685, 0.8351, 0.5948], ["Ga", 0.999, 0.0003, 0.5965], ["Ga", 0.1684, 0.3331, 0.6023], ["Ga", 0.3241, 0.6653, 0.5997], ["Ga", 0.3327, 0.1639, 0.5973], ["Ga", 0.4989, 0.4979, 0.5981], ["Ga", 0.6644, 0.8312, 0.5986], ["Ga", 0.5002, 0.9983, 0.5988], ["Ga", 0.6674, 0.3307, 0.5981], ["Ga", 0.8308, 0.6615, 0.5967], ["Ga", 0.8322, 0.1639, 0.6], ["N", 0.163, 0.6642, 0.5835], ["N", 0.3377, 0.0013, 0.5833], ["N", 0.1673, 0.1684, 0.5848], ["N", 0.3312, 0.501, 0.5863], ["N", 0.4952, 0.8285, 0.5856], ["N", 0.501, 0.3318, 0.5845], ["N", 0.6654, 0.6656, 0.5844], ["N", 0.8301, 0.9977, 0.5846], ["N", 0.6668, 0.1643, 0.5849], ["N", 0.8331, 0.4957, 0.5841], ["N", 0.9971, 0.8316, 0.5837], ["N", 0.0011, 0.3291, 0.5859], ["Ga", 0.1665, 0.6659, 0.5425], ["Ga", 0.335, 0.0011, 0.5424], ["Ga", 0.1671, 0.168, 0.5433], ["Ga", 0.3323, 0.4999, 0.5441], ["Ga", 0.499, 0.8325, 0.5436], ["Ga", 0.5005, 0.3332, 0.5431], ["Ga", 0.6663, 0.6668, 0.543], ["Ga", 0.8325, 0.9999, 0.5432], ["Ga", 0.6669, 0.1663, 0.5434], ["Ga", 0.8333, 0.4991, 0.5427], ["Ga", 0.9992, 0.8332, 0.5425], ["Ga", 0.0005, 0.3319, 0.5439], ["N", 0.0, 0.5, 0.5293], ["N", 0.1667, 0.8333, 0.5293], ["N", 0.0, 0.0, 0.5293], ["N", 0.1667, 0.3333, 0.5293], ["N", 0.3333, 0.6667, 0.5293], ["N", 0.3333, 0.1667, 0.5293], ["N", 0.5, 0.5, 0.5293], ["N", 0.6667, 0.8333, 0.5293], ["N", 0.5, 0.0, 0.5293], ["N", 0.6667, 0.3333, 0.5293], ["N", 0.8333, 0.6667, 0.5293], ["N", 0.8333, 0.1667, 0.5293], ["Ga", 0.0, 0.5, 0.4875], ["Ga", 0.1667, 0.8333, 0.4875], ["Ga", 0.0, 0.0, 0.4875], ["Ga", 0.1667, 0.3333, 0.4875], ["Ga", 0.3333, 0.6667, 0.4875], ["Ga", 0.3333, 0.1667, 0.4875], ["Ga", 0.5, 0.5, 0.4875], ["Ga", 0.6667, 0.8333, 0.4875], ["Ga", 0.5, 0.0, 0.4875], ["Ga", 0.6667, 0.3333, 0.4875], ["Ga", 0.8333, 0.6667, 0.4875], ["Ga", 0.8333, 0.1667, 0.4875], ["N", 0.1667, 0.6667, 0.4739], ["N", 0.3333, 1.0, 0.4739], ["N", 0.1667, 0.1667, 0.4739], ["N", 0.3333, 0.5, 0.4739], ["N", 0.5, 0.8333, 0.4739], ["N", 0.5, 0.3333, 0.4739], ["N", 0.6667, 0.6667, 0.4739], ["N", 0.8333, 1.0, 0.4739], ["N", 0.6667, 0.1667, 0.4739], ["N", 0.8333, 0.5, 0.4739], ["N", 0.0, 0.8333, 0.4739], ["N", 1.0, 0.3333, 0.4739], ["Ga", 0.1667, 0.6667, 0.4321], ["Ga", 0.3333, 1.0, 0.4321], ["Ga", 0.1667, 0.1667, 0.4321], ["Ga", 0.3333, 0.5, 0.4321], ["Ga", 0.5, 0.8333, 0.4321], ["Ga", 0.5, 0.3333, 0.4321], ["Ga", 0.6667, 0.6667, 0.4321], ["Ga", 0.8333, 1.0, 0.4321], ["Ga", 0.6667, 0.1667, 0.4321], ["Ga", 0.8333, 0.5, 0.4321], ["Ga", 0.0, 0.8333, 0.4321], ["Ga", 1.0, 0.3333, 0.4321], ["N", 0.0, 0.5, 0.4185], ["N", 0.1667, 0.8333, 0.4185], ["N", 0.0, 0.0, 0.4185], ["N", 0.1667, 0.3333, 0.4185], ["N", 0.3333, 0.6667, 0.4185], ["N", 0.3333, 0.1667, 0.4185], ["N", 0.5, 0.5, 0.4185], ["N", 0.6667, 0.8333, 0.4185], ["N", 0.5, 0.0, 0.4185], ["N", 0.6667, 0.3333, 0.4185], ["N", 0.8333, 0.6667, 0.4185], ["N", 0.8333, 0.1667, 0.4185], ["Ga", 0.0, 0.5, 0.3768], ["Ga", 0.1667, 0.8333, 0.3768], ["Ga", 0.0, 0.0, 0.3768], ["Ga", 0.1667, 0.3333, 0.3768], ["Ga", 0.3333, 0.6667, 0.3768], ["Ga", 0.3333, 0.1667, 0.3768], ["Ga", 0.5, 0.5, 0.3768], ["Ga", 0.6667, 0.8333, 0.3768], ["Ga", 0.5, 0.0, 0.3768], ["Ga", 0.6667, 0.3333, 0.3768], ["Ga", 0.8333, 0.6667, 0.3768], ["Ga", 0.8333, 0.1667, 0.3768], ["N", 0.1667, 0.6667, 0.3631], ["N", 0.3333, 1.0, 0.3631], ["N", 0.1667, 0.1667, 0.3631], ["N", 0.3333, 0.5, 0.3631], ["N", 0.5, 0.8333, 0.3631], ["N", 0.5, 0.3333, 0.3631], ["N", 0.6667, 0.6667, 0.3631], ["N", 0.8333, 1.0, 0.3631], ["N", 0.6667, 0.1667, 0.3631], ["N", 0.8333, 0.5, 0.3631], ["N", 0.0, 0.8333, 0.3631], ["N", 1.0, 0.3333, 0.3631], ["H", 0.3333, 1.0, 0.3414], ["H", 0.1667, 0.1667, 0.3414], ["H", 0.3333, 0.5, 0.3414], ["H", 0.5, 0.8333, 0.3414], ["H", 0.6667, 0.6667, 0.3414], ["H", 0.6667, 0.1667, 0.3414], ["H", 0.8333, 0.5, 0.3414], ["H", 0.0, 0.8333, 0.3414], ["H", 1.0, 0.3333, 0.3414], ["Ga", 0.9993, 0.5044, 0.9973], ["Ga", 0.1692, 0.8359, 0.999], ["Ga", 0.0074, 0.003, 0.9984], ["Ga", 0.17, 0.3355, 0.9994], ["Ga", 0.3303, 0.663, 0.0003], ["Ga", 0.3391, 0.1749, 0.0024], ["Ga", 0.4976, 0.5018, 0.9992], ["Ga", 0.6709, 0.8356, 0.997], ["Ga", 0.4975, 0.9998, 0.006], ["Ga", 0.6672, 0.3417, 0.9985], ["Ga", 0.8342, 0.6694, 0.9998], ["Ga", 0.8365, 0.168, 0.006], ["N", 0.1671, 0.6687, 0.0133], ["N", 0.3341, 0.0026, 0.015], ["N", 0.1675, 0.1692, 0.014], ["N", 0.334, 0.5013, 0.0149], ["N", 0.5019, 0.8338, 0.0123], ["N", 0.5053, 0.3415, 0.0148], ["N", 0.6654, 0.6688, 0.0129], ["N", 0.8381, 0.0019, 0.0133], ["N", 0.6674, 0.1697, 0.0124], ["N", 0.8345, 0.5026, 0.0136], ["N", 0.003, 0.8355, 0.0135], ["N", 0.0014, 0.3376, 0.0128], ["Ga", 0.1662, 0.6669, 0.0547], ["Ga", 0.3312, 0.9997, 0.0563], ["Ga", 0.1659, 0.1669, 0.0552], ["Ga", 0.334, 0.4998, 0.0555], ["Ga", 0.5003, 0.8311, 0.0552], ["Ga", 0.5012, 0.3356, 0.0555], ["Ga", 0.6662, 0.666, 0.0545], ["Ga", 0.8343, 0.9982, 0.0554], ["Ga", 0.6668, 0.1689, 0.0562], ["Ga", 0.8341, 0.5011, 0.0547], ["Ga", 0.0003, 0.8333, 0.0548], ["Ga", 0.0028, 0.3367, 0.0553], ["N", 0.0, 0.5, 0.069], ["N", 0.1667, 0.8333, 0.069], ["N", 0.0, 0.0, 0.069], ["N", 0.1667, 0.3333, 0.069], ["N", 0.3333, 0.6667, 0.069], ["N", 0.3333, 0.1667, 0.069], ["N", 0.5, 0.5, 0.069], ["N", 0.6667, 0.8333, 0.069], ["N", 0.5, 0.0, 0.069], ["N", 0.6667, 0.3333, 0.069], ["N", 0.8333, 0.6667, 0.069], ["N", 0.8333, 0.1667, 0.069], ["Ga", 0.0, 0.5, 0.1108], ["Ga", 0.1667, 0.8333, 0.1108], ["Ga", 0.0, 0.0, 0.1108], ["Ga", 0.1667, 0.3333, 0.1108], ["Ga", 0.3333, 0.6667, 0.1108], ["Ga", 0.3333, 0.1667, 0.1108], ["Ga", 0.5, 0.5, 0.1108], ["Ga", 0.6667, 0.8333, 0.1108], ["Ga", 0.5, 0.0, 0.1108], ["Ga", 0.6667, 0.3333, 0.1108], ["Ga", 0.8333, 0.6667, 0.1108], ["Ga", 0.8333, 0.1667, 0.1108], ["N", 0.1667, 0.6667, 0.1244], ["N", 0.3333, 1.0, 0.1244], ["N", 0.1667, 0.1667, 0.1244], ["N", 0.3333, 0.5, 0.1244], ["N", 0.5, 0.8333, 0.1244], ["N", 0.5, 0.3333, 0.1244], ["N", 0.6667, 0.6667, 0.1244], ["N", 0.8333, 1.0, 0.1244], ["N", 0.6667, 0.1667, 0.1244], ["N", 0.8333, 0.5, 0.1244], ["N", 0.0, 0.8333, 0.1244], ["N", 1.0, 0.3333, 0.1244], ["Ga", 0.1667, 0.6667, 0.1661], ["Ga", 0.3333, 1.0, 0.1661], ["Ga", 0.1667, 0.1667, 0.1661], ["Ga", 0.3333, 0.5, 0.1661], ["Ga", 0.5, 0.8333, 0.1661], ["Ga", 0.5, 0.3333, 0.1661], ["Ga", 0.6667, 0.6667, 0.1661], ["Ga", 0.8333, 1.0, 0.1661], ["Ga", 0.6667, 0.1667, 0.1661], ["Ga", 0.8333, 0.5, 0.1661], ["Ga", 0.0, 0.8333, 0.1661], ["Ga", 1.0, 0.3333, 0.1661], ["N", 0.0, 0.5, 0.1798], ["N", 0.1667, 0.8333, 0.1798], ["N", 0.0, 0.0, 0.1798], ["N", 0.1667, 0.3333, 0.1798], ["N", 0.3333, 0.6667, 0.1798], ["N", 0.3333, 0.1667, 0.1798], ["N", 0.5, 0.5, 0.1798], ["N", 0.6667, 0.8333, 0.1798], ["N", 0.5, 0.0, 0.1798], ["N", 0.6667, 0.3333, 0.1798], ["N", 0.8333, 0.6667, 0.1798], ["N", 0.8333, 0.1667, 0.1798], ["Ga", 0.0, 0.5, 0.2215], ["Ga", 0.1667, 0.8333, 0.2215], ["Ga", 0.0, 0.0, 0.2215], ["Ga", 0.1667, 0.3333, 0.2215], ["Ga", 0.3333, 0.6667, 0.2215], ["Ga", 0.3333, 0.1667, 0.2215], ["Ga", 0.5, 0.5, 0.2215], ["Ga", 0.6667, 0.8333, 0.2215], ["Ga", 0.5, 0.0, 0.2215], ["Ga", 0.6667, 0.3333, 0.2215], ["Ga", 0.8333, 0.6667, 0.2215], ["Ga", 0.8333, 0.1667, 0.2215], ["N", 0.1667, 0.6667, 0.2352], ["N", 0.3333, 1.0, 0.2352], ["N", 0.1667, 0.1667, 0.2352], ["N", 0.3333, 0.5, 0.2352], ["N", 0.5, 0.8333, 0.2352], ["N", 0.5, 0.3333, 0.2352], ["N", 0.6667, 0.6667, 0.2352], ["N", 0.8333, 1.0, 0.2352], ["N", 0.6667, 0.1667, 0.2352], ["N", 0.8333, 0.5, 0.2352], ["N", 0.0, 0.8333, 0.2352], ["N", 1.0, 0.3333, 0.2352], ["H", 0.3333, 1.0, 0.2569], ["H", 0.1667, 0.1667, 0.2569], ["H", 0.3333, 0.5, 0.2569], ["H", 0.5, 0.8333, 0.2569], ["H", 0.6667, 0.6667, 0.2569], ["H", 0.6667, 0.1667, 0.2569], ["H", 0.8333, 0.5, 0.2569], ["H", 0.0, 0.8333, 0.2569], ["H", 1.0, 0.3333, 0.2569], ["Sc", 0.9671, 0.7886, 0.8202], ["Sc", 0.6768, 0.5886, 0.8736], ["Sc", 0.8486, 0.8453, 0.9395], ["O", 0.5777, 0.4347, 0.8445], ["O", 0.0263, 0.994, 0.9594], ["Sc", 0.3296, 0.9865, 0.6614], ["Sc", 0.7983, 0.1599, 0.8023], ["O", 0.3942, 0.0816, 0.7968], ["Sc", 0.5135, 0.7234, 0.7719], ["O", 0.5153, 0.358, 0.791], ["O", 0.6757, 0.5053, 0.6841], ["O", 0.7836, 0.8802, 0.7318], ["O", 0.2498, 0.3569, 0.8032], ["O", 0.3255, 0.554, 0.7624], ["Sc", 0.6153, 0.7861, 0.8341], ["O", 0.8331, 0.6803, 0.9608], ["O", 0.3373, 0.2938, 0.6837], ["O", 0.6577, 0.8251, 0.6383], ["O", 0.671, 0.9929, 0.6856], ["O", 0.257, 0.2115, 0.751], ["O", 0.3143, 0.6317, 0.9616], ["Sc", 0.6571, 0.5719, 0.8021], ["O", 0.4842, 0.5971, 0.812], ["O", 0.1097, 0.8157, 0.7881], ["O", 0.813, 0.1417, 0.6387], ["O", 0.8521, 0.6174, 0.7966], ["O", 0.3359, 0.1608, 0.6365], ["O", 0.471, 0.8192, 0.8546], ["O", 0.6718, 0.2414, 0.8019], ["Si", 0.135, 0.6054, 0.6589], ["O", 0.7065, 0.7931, 0.7925], ["Sc", 0.6652, 0.1566, 0.6643], ["Sc", 0.3556, 0.6543, 0.8797], ["O", 0.8315, 0.6503, 0.636], ["Sc", 0.5029, 0.3264, 0.6597], ["O", 0.6834, 0.1763, 0.7377], ["Sc", 0.6943, 0.5313, 0.7301], ["Sc", 0.3604, 0.1824, 0.7171], ["O", 0.4335, 0.0779, 0.8526], ["Sc", 0.8754, 0.931, 0.7721], ["O", 0.048, 0.9967, 0.7465], ["Sc", 0.3829, 0.4431, 0.8419], ["O", 0.8888, 0.7001, 0.7351], ["O", 0.5835, 0.5775, 0.7578], ["O", 0.9462, 0.2065, 0.8288], ["Sc", 0.1511, 0.5074, 0.738], ["O", 0.3587, 0.8561, 0.6872], ["Sc", 0.1745, 0.6876, 0.936], ["O", 0.8415, 0.8189, 0.6768], ["O", 0.0454, 0.7893, 0.8587], ["O", 0.3187, 0.5049, 0.914], ["Sc", 0.3384, 0.8524, 0.7297], ["O", 0.2869, 0.6741, 0.6397], ["O", 0.3524, 0.0305, 0.7421], ["Sc", 0.8366, 0.9982, 0.663], ["Sc", 0.9469, 0.8724, 0.7148], ["Sc", 0.7013, 0.9999, 0.7302], ["O", 0.2226, 0.3833, 0.7193], ["Sc", 0.0654, 0.1949, 0.7318], ["O", 0.4599, 0.4879, 0.9597], ["Sc", 0.8291, 0.5261, 0.9366], ["O", 0.4887, 0.159, 0.6819], ["O", 0.7985, 0.3279, 0.6903], ["O", 0.2535, 0.5212, 0.8476], ["O", 0.7666, 0.7215, 0.8401], ["O", 0.9995, 0.6605, 0.9113], ["Sc", 0.207, 0.0126, 0.7755], ["Sc", 0.2184, 0.0335, 0.9405], ["Sc", 0.298, 0.4607, 0.6802], ["O", 0.5006, 0.9919, 0.6384], ["O", 0.5156, 0.8614, 0.7428], ["Sc", 0.0084, 0.8238, 0.6545], ["O", 0.9991, 0.0005, 0.636], ["Sc", 0.5011, 0.3387, 0.9349], ["O", 0.6671, 0.3598, 0.9602], ["O", 0.8507, 0.7703, 0.8993], ["O", 0.5277, 0.328, 0.7346], ["Sc", 0.2396, 0.5531, 0.8032], ["O", 0.4848, 0.6458, 0.6807], ["O", 0.9912, 0.5205, 0.9592], ["O", 0.0011, 0.1074, 0.6918], ["O", 0.3631, 0.1833, 0.9648], ["O", 0.0362, 0.6664, 0.6726], ["O", 0.2853, 0.7521, 0.9045], ["Si", 0.3176, 0.4934, 0.9472], ["O", 0.1666, 0.5346, 0.6854], ["Sc", 0.5462, 0.2084, 0.7668], ["O", 0.6789, 0.3287, 0.6382], ["Sc", 0.1615, 0.1547, 0.6613], ["O", 0.1577, 0.9787, 0.6826], ["Sc", 0.4883, 0.8172, 0.6652], ["O", 0.1781, 0.8574, 0.633], ["O", 0.516, 0.4908, 0.6367], ["Sc", 0.6568, 0.6565, 0.6612], ["Si", 0.0053, 0.7862, 0.8916], ["O", 0.2642, 0.2209, 0.8519], ["O", 0.6459, 0.9772, 0.8157], ["O", 0.3651, 0.1764, 0.9115], ["O", 0.3778, 0.7629, 0.7978], ["Sc", 0.3842, 0.4015, 0.7666], ["Sc", 0.4504, 0.931, 0.8237], ["O", 0.1217, 0.9411, 0.9036], ["Sc", 0.8369, 0.4937, 0.6633], ["O", 0.0364, 0.9967, 0.8055], ["Sc", 0.1055, 0.1883, 0.8238], ["O", 0.185, 0.3542, 0.9612], ["O", 0.0083, 0.4962, 0.6369], ["O", 0.8205, 0.4476, 0.7419], ["O", 0.8633, 0.0992, 0.7656], ["O", 0.664, 0.4704, 0.9105], ["O", 0.1576, 0.6904, 0.7354], ["O", 0.9624, 0.316, 0.7296], ["O", 0.0725, 0.5085, 0.7785], ["O", 0.5204, 0.618, 0.8704], ["Sc", 0.9923, 0.6348, 0.7654], ["O", 0.7067, 0.8627, 0.9596], ["Sc", 0.5231, 0.2465, 0.8258], ["Sc", 0.2882, 0.0828, 0.8744], ["Si", 0.8182, 0.3188, 0.7253], ["O", 0.2082, 0.8606, 0.9606], ["O", 0.1865, 0.331, 0.6415]]}, "definitions": "The barrier for holes is the channel's valence edge less the insulator's, and that for electrons is the insulator's conduction edge less the channel's. By our own rule, the glass's valence edge passes over one filled level for every 20 anions, which in oxides usually puts it 0.2 to 0.7 eV under the highest, and with nitrogen can put it further. Its conduction edge passes over up to as many empty levels that are spread over fewer than ten atoms.", "notes_on_the_results": {"known_limit": "Against 12 measured cases on GaN and SiC, ten of this method's conduction edges were within about 0.8 eV, as often high as low. MgO's was about 3 eV too low, and that of an oxide of Al and Ti 1.5 eV too high. So a change in the barrier for electrons between insulators was no better than predicting none. "}, "run_times": ["r²SCAN and HSE06 on the channel's crystal (4 atoms): 11 s on 16 vCPUs (Intel Xeon).", "melt, quench and vibrations of the glass with PET-MAD, 6 runs (107 atoms): 1,843 to 2,151 s each on 4 vCPUs (AMD EPYC).", "r²SCAN relaxation of the glass in the DFT code, 6 runs (107 atoms): 164 to 900 s each on 16 vCPUs (AMD EPYC, Intel Xeon).", "levels of the glass in the DFT code, once with HSE06 and twice with dielectric-dependent PBE0, 6 runs (107 atoms): 231 to 603 s each on 16 vCPUs (AMD EPYC, Intel Xeon).", "melt and quench of the insulator on the channel with PET-MAD, 10 runs (289 atoms): 643 to 1,403 s each on 16 vCPUs (AMD EPYC, Intel Xeon).", "r²SCAN relaxation of the stack in the DFT code, 10 runs (379 atoms): 439 to 1,582 s each on 16 vCPUs (AMD EPYC, Intel Xeon)."]}